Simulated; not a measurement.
{"material": "amorphous Ta₂O₅ on InAs", "family": "amorphous insulators on silicon, germanium and other cubic channels", "design": {"channel": "InAs", "host": "Ta", "guest": null, "share": 0.2, "nitrogen": 0}, "what": "one periodic stack of amorphous Ta₂O₅ and InAs(001), with two interfaces", "formula": "In48Ta42As40O117", "method": "A stack is periodic, with two abrupt interfaces on InAs(001), and has no native oxide, interlayer, hydrogen or fixed charge. Both of the channel's faces end in In. The insulator has just enough extra anions to take the electrons of the faces' cut bonds. The insulator was melted and quenched between the faces by the learned potential PET-MAD, with every mass set to 25 u, under restraints that keep the channel whole, its back bonds free of anions, the anions apart and the film unpolarised. Then r²SCAN relaxed it for up to about eight steps at one k-point, with the channel's inner planes held, and lined up the two sides by the potentials at their atoms. The insulator's edges are medians over 6 cells of the glass alone, which PET-MAD quenched and r²SCAN relaxed. They are from PBE0 with 1/ε∞ of exact exchange, in one snapshot of PET-MAD's zero-point and 300 K vibrations. The channel's edges are HSE06's at r²SCAN's lattice, with the valence edge raised as spin–orbit coupling raises r²SCAN's. The code is our DFT code, but for the channel's lattice and spin–orbit shift and the glass's ε∞, which are VASP's.", "check_against_measurements": {"summary": "This method failed its check, against internal photoemission from one group on 12 channels and photoemission from seven groups on silicon. Between channels, a change in the insulator's conduction edge over the channel's valence edge was 0.68 eV off (root mean square), where 0.5 was allowed and predicting no change gives 0.70. A change of insulator was 0.69 eV off for electrons, against 0.64, and 0.87 for holes, against 0.92. Without silica, both were about twice as far off as predicting no change. Against internal photoemission, the conduction edges of insulators other than silica lay 0.5 eV too low on silicon, on average, and 0.5 eV too high on germanium. Barriers for holes were 0.7 eV too high on average, and Al₂O₃'s and HfO₂'s on silicon 0.9 to 2.3 eV too high. Nine of the alloy channels weren't compared, SiGe among them. The channel's gap, which the barrier for electrons subtracts, is unchecked, as are the density, the permittivity and the bonds.", "properties": {}}, "caveats": ["The potential feels no long-range field, and it sets where the ions near the interface end up, and so the interface's dipole. Melting eight pairs again in r²SCAN moved their mean barriers by up to 0.7 eV, and the standard errors leave that out.", "A stack has a gap if r²SCAN gives it over 0.3 eV at its one k-point. The others are averaged in, and the mean is unsound if they are the majority.", "By our own rule, a cell is partly crystallised if its cations' strongest Bragg peak is over half a perfect crystal's. Glassy ones have 0.15 to 0.4 of it, and some lie between.", "The hybrid's gaps of these glasses can miss those of real films by about 2 eV either way. Silica's is 9.9 eV against a measured 8.9 (Afanas'ev and Stesmans, 2000)."], "this_stack": {"electron_barrier_ev": 2.59, "hole_barrier_ev": 2.853, "r2scan_gap_at_one_k_point_ev": 1.35}, "mean_of_all_stacks": {"electron_barrier_ev": 2.494, "hole_barrier_ev": 2.949, "percent_with_a_gap": 100.0}, "partly_crystallised": false, "strongest_bragg_peak_of_the_cations": 0.237, "mean_atom_of_the_channel_faces": {"bonds_to_insulator_anions": 2.438, "bonds_to_insulator_cations": 0.062, "bonds_along_the_face": 0.0, "share_with_under_four_bonds": 0.0}, "largest_force_left_ev_angstrom": 0.046, "quench_ps": 13.8, "structure_from_learned_potential": {"lattice_angstrom": [[12.219, 0.0, 0.0], [0.0, 12.219, 0.0], [0.0, 0.0, 33.951]], "sites_fractional": [["In", 0.017, 0.0253, 0.4428], ["In", 0.2234, 0.2442, 0.4437], ["In", 0.0421, 0.5274, 0.454], ["In", 0.2608, 0.7641, 0.4443], ["In", 0.5076, 0.0157, 0.4459], ["In", 0.7389, 0.2505, 0.4535], ["In", 0.5325, 0.5343, 0.4536], ["In", 0.7451, 0.7421, 0.4565], ["As", 0.1231, 0.3872, 0.4014], ["As", 0.3743, 0.1347, 0.403], ["As", 0.126, 0.8821, 0.402], ["As", 0.3839, 0.6269, 0.406], ["As", 0.628, 0.3839, 0.4079], ["As", 0.8692, 0.1361, 0.4053], ["As", 0.6361, 0.8795, 0.4079], ["As", 0.8838, 0.6267, 0.4115], ["In", 0.9998, 0.2543, 0.3591], ["In", 0.2567, 0.005, 0.3586], ["In", 0.9976, 0.7493, 0.3609], ["In", 0.2582, 0.5055, 0.3592], ["In", 0.5045, 0.2581, 0.3605], ["In", 0.7526, 0.0021, 0.3601], ["In", 0.5064, 0.7567, 0.3614], ["In", 0.7578, 0.5043, 0.3623], ["As", 0.125, 0.125, 0.3149], ["As", 0.375, 0.375, 0.3149], ["As", 0.125, 0.625, 0.3149], ["As", 0.375, 0.875, 0.3149], ["As", 0.625, 0.125, 0.3149], ["As", 0.875, 0.375, 0.3149], ["As", 0.625, 0.625, 0.3149], ["As", 0.875, 0.875, 0.3149], ["In", 0.0, 0.0, 0.2699], ["In", 0.25, 0.25, 0.2699], ["In", 0.0, 0.5, 0.2699], ["In", 0.25, 0.75, 0.2699], ["In", 0.5, 0.0, 0.2699], ["In", 0.75, 0.25, 0.2699], ["In", 0.5, 0.5, 0.2699], ["In", 0.75, 0.75, 0.2699], ["As", 0.125, 0.375, 0.2249], ["As", 0.375, 0.125, 0.2249], ["As", 0.125, 0.875, 0.2249], ["As", 0.375, 0.625, 0.2249], ["As", 0.625, 0.375, 0.2249], ["As", 0.875, 0.125, 0.2249], ["As", 0.625, 0.875, 0.2249], ["As", 0.875, 0.625, 0.2249], ["In", 0.0, 0.25, 0.1799], ["In", 0.25, 0.0, 0.1799], ["In", 0.0, 0.75, 0.1799], ["In", 0.25, 0.5, 0.1799], ["In", 0.5, 0.25, 0.1799], ["In", 0.75, 0.0, 0.1799], ["In", 0.5, 0.75, 0.1799], ["In", 0.75, 0.5, 0.1799], ["As", 0.125, 0.125, 0.135], ["As", 0.375, 0.375, 0.135], ["As", 0.125, 0.625, 0.135], ["As", 0.375, 0.875, 0.135], ["As", 0.625, 0.125, 0.135], ["As", 0.875, 0.375, 0.135], ["As", 0.625, 0.625, 0.135], ["As", 0.875, 0.875, 0.135], ["In", 0.0028, 0.9967, 0.0898], ["In", 0.2515, 0.2498, 0.0903], ["In", 0.0028, 0.4982, 0.0868], ["In", 0.2493, 0.7454, 0.0912], ["In", 0.5124, 0.9911, 0.0923], ["In", 0.7518, 0.2503, 0.0907], ["In", 0.5013, 0.4974, 0.0895], ["In", 0.7593, 0.7426, 0.09], ["As", 0.1278, 0.363, 0.0417], ["As", 0.3945, 0.1274, 0.0519], ["As", 0.1229, 0.8644, 0.046], ["As", 0.3598, 0.6093, 0.046], ["As", 0.6409, 0.3856, 0.0455], ["As", 0.8749, 0.1237, 0.0459], ["As", 0.6277, 0.8644, 0.0446], ["As", 0.8872, 0.6341, 0.0422], ["In", 0.9912, 0.2434, 0.9958], ["In", 0.281, 0.98, 0.0171], ["In", 0.0231, 0.7454, 0.9882], ["In", 0.233, 0.499, 0.9933], ["In", 0.5162, 0.2514, 0.008], ["In", 0.7708, 0.9768, 0.004], ["In", 0.4874, 0.7382, 0.0073], ["In", 0.7481, 0.5217, 0.9963], ["Ta", 0.1375, 0.3236, 0.8866], ["O", 0.6398, 0.696, 0.6676], ["O", 0.4384, 0.7937, 0.8013], ["O", 0.4984, 0.9992, 0.7163], ["Ta", 0.6899, 0.5491, 0.6746], ["O", 0.0711, 0.4176, 0.4982], ["O", 0.6193, 0.1442, 0.4771], ["O", 0.3698, 0.9037, 0.4596], ["Ta", 0.8706, 0.1174, 0.7481], ["O", 0.646, 0.9403, 0.6579], ["O", 0.6433, 0.4506, 0.8491], ["O", 0.0657, 0.932, 0.9244], ["O", 0.0703, 0.8234, 0.5482], ["O", 0.9139, 0.4852, 0.8142], ["O", 0.3992, 0.1801, 0.9194], ["Ta", 0.354, 0.2242, 0.8173], ["Ta", 0.3813, 0.1122, 0.7134], ["Ta", 0.8445, 0.7005, 0.9107], ["Ta", 0.1255, 0.6227, 0.6378], ["Ta", 0.8597, 0.9397, 0.5323], ["O", 0.0984, 0.0275, 0.5782], ["Ta", 0.912, 0.9632, 0.9259], ["Ta", 0.8153, 0.3979, 0.7834], ["O", 0.5081, 0.0027, 0.7957], ["O", 0.072, 0.5602, 0.9702], ["O", 0.3748, 0.8665, 0.9853], ["Ta", 0.3888, 0.3581, 0.5291], ["O", 0.8919, 0.3884, 0.983], ["Ta", 0.0566, 0.896, 0.6044], ["O", 0.2691, 0.7893, 0.5064], ["O", 0.2784, 0.3593, 0.9076], ["Ta", 0.9704, 0.461, 0.9424], ["O", 0.0466, 0.2132, 0.6506], ["O", 0.5531, 0.0494, 0.8955], ["O", 0.4554, 0.7912, 0.7205], ["O", 0.6543, 0.3773, 0.7712], ["O", 0.7908, 0.3169, 0.8354], ["O", 0.5293, 0.2201, 0.8117], ["O", 0.0408, 0.7403, 0.6204], ["Ta", 0.3975, 0.0427, 0.8947], ["O", 0.2431, 0.032, 0.523], ["O", 0.0047, 0.709, 0.9242], ["O", 0.5487, 0.682, 0.8733], ["Ta", 0.5382, 0.3985, 0.8122], ["O", 0.6105, 0.1592, 0.9692], ["Ta", 0.3276, 0.8116, 0.9315], ["O", 0.2758, 0.9808, 0.9286], ["O", 0.0646, 0.5809, 0.5451], ["O", 0.8165, 0.156, 0.6945], ["O", 0.4479, 0.4367, 0.6747], ["O", 0.0891, 0.4778, 0.8966], ["O", 0.4866, 0.0057, 0.5092], ["O", 0.2175, 0.8735, 0.6164], ["O", 0.1315, 0.25, 0.5495], ["O", 0.4566, 0.8668, 0.6425], ["Ta", 0.1525, 0.6376, 0.9122], ["Ta", 0.3376, 0.7806, 0.6112], ["Ta", 0.542, 0.6926, 0.8195], ["O", 0.1872, 0.104, 0.9887], ["O", 0.7103, 0.1371, 0.7652], ["O", 0.003, 0.2747, 0.861], ["O", 0.9521, 0.3767, 0.5672], ["O", 0.6962, 0.7089, 0.9245], ["Ta", 0.7358, 0.2375, 0.6589], ["O", 0.2573, 0.426, 0.548], ["Ta", 0.9291, 0.6162, 0.7209], ["O", 0.2615, 0.5547, 0.9376], ["O", 0.6652, 0.8442, 0.7328], ["O", 0.7133, 0.1217, 0.8555], ["Ta", 0.4292, 0.3451, 0.9168], ["O", 0.7303, 0.0155, 0.5318], ["O", 0.8718, 0.435, 0.8989], ["O", 0.422, 0.3531, 0.8474], ["O", 0.5003, 0.5523, 0.8056], ["O", 0.3487, 0.089, 0.8448], ["Ta", 0.1344, 0.0674, 0.9397], ["O", 0.4445, 0.3929, 0.7638], ["O", 0.5946, 0.609, 0.9835], ["Ta", 0.5918, 0.124, 0.5337], ["O", 0.4206, 0.8857, 0.8942], ["Ta", 0.8795, 0.1863, 0.8532], ["O", 0.6277, 0.5048, 0.6253], ["O", 0.2605, 0.6802, 0.652], ["O", 0.8819, 0.2889, 0.7573], ["O", 0.9364, 0.1462, 0.5486], ["O", 0.8316, 0.5108, 0.7444], ["O", 0.9857, 0.1003, 0.9565], ["O", 0.714, 0.9443, 0.8067], ["Ta", 0.7287, 0.3832, 0.8905], ["O", 0.437, 0.642, 0.6128], ["O", 0.86, 0.5859, 0.9523], ["O", 0.237, 0.1311, 0.694], ["O", 0.8258, 0.8168, 0.5039], ["O", 0.6304, 0.6444, 0.4785], ["O", 0.4764, 0.4926, 0.9096], ["O", 0.8375, 0.5705, 0.6728], ["O", 0.3129, 0.9827, 0.7478], ["Ta", 0.0888, 0.1042, 0.6793], ["Ta", 0.5315, 0.3815, 0.719], ["O", 0.0813, 0.6499, 0.854], ["O", 0.6943, 0.2198, 0.5557], ["O", 0.2641, 0.7261, 0.8891], ["O", 0.0161, 0.6218, 0.7674], ["O", 0.3196, 0.2897, 0.4882], ["Ta", 0.6639, 0.1395, 0.9189], ["O", 0.853, 0.8512, 0.8951], ["O", 0.135, 0.6602, 0.4748], ["O", 0.1892, 0.7544, 0.956], ["O", 0.9054, 0.1252, 0.8044], ["O", 0.9043, 0.9127, 0.5847], ["O", 0.679, 0.3666, 0.6844], ["O", 0.0434, 0.9711, 0.6539], ["O", 0.4084, 0.0942, 0.6564], ["O", 0.4885, 0.2335, 0.7115], ["O", 0.894, 0.8763, 0.9757], ["O", 0.1101, 0.1444, 0.4735], ["Ta", 0.5674, 0.6122, 0.9265], ["O", 0.8563, 0.9649, 0.7502], ["O", 0.8116, 0.2728, 0.615], ["O", 0.6026, 0.5315, 0.7192], ["O", 0.1634, 0.1697, 0.9014], ["O", 0.2441, 0.6867, 0.5757], ["O", 0.4694, 0.4606, 0.5034], ["Ta", 0.4737, 0.4999, 0.6237], ["O", 0.5906, 0.2879, 0.9045], ["Ta", 0.6367, 0.0847, 0.8079], ["O", 0.7907, 0.2396, 0.9082], ["O", 0.8238, 0.3064, 0.5017], ["O", 0.6762, 0.7246, 0.7981], ["O", 0.0531, 0.5989, 0.6864], ["O", 0.0586, 0.3223, 0.942], ["Ta", 0.528, 0.0203, 0.6342], ["O", 0.6783, 0.4834, 0.9295], ["Ta", 0.4368, 0.906, 0.7592], ["O", 0.9192, 0.0632, 0.8827], ["Ta", 0.35, 0.9271, 0.5161], ["Ta", 0.964, 0.6343, 0.821], ["O", 0.8593, 0.7459, 0.7289], ["O", 0.4268, 0.3542, 0.971], ["O", 0.2215, 0.2848, 0.8365], ["Ta", 0.7839, 0.8383, 0.7737], ["O", 0.4456, 0.708, 0.9442], ["O", 0.8943, 0.7721, 0.806], ["O", 0.7649, 0.0306, 0.9422], ["O", 0.3896, 0.8556, 0.5648], ["Ta", 0.0968, 0.1149, 0.5319], ["O", 0.9808, 0.9958, 0.5024], ["O", 0.3368, 0.1906, 0.7651], ["O", 0.1252, 0.4928, 0.6098], ["Ta", 0.8494, 0.2677, 0.5542], ["O", 0.6196, 0.1528, 0.6444], ["O", 0.5439, 0.0378, 0.5814], ["O", 0.4412, 0.4024, 0.5862], ["O", 0.0154, 0.1157, 0.7281], ["Ta", 0.0993, 0.4246, 0.5522], ["Ta", 0.5799, 0.8257, 0.6881], ["O", 0.8474, 0.6337, 0.8632], ["O", 0.4778, 0.2273, 0.5394], ["Ta", 0.1479, 0.7045, 0.5321]]}, "structure_after_r2scan": {"lattice_angstrom": [[12.219, 0.0, 0.0], [0.0, 12.219, 0.0], [0.0, 0.0, 33.951]], "sites_fractional": [["In", 0.0128, 0.0195, 0.4416], ["In", 0.2181, 0.2399, 0.4441], ["In", 0.0366, 0.5196, 0.4539], ["In", 0.26, 0.7623, 0.4425], ["In", 0.5035, 0.012, 0.4461], ["In", 0.732, 0.2423, 0.4539], ["In", 0.5284, 0.5293, 0.4553], ["In", 0.7406, 0.7415, 0.4566], ["As", 0.1209, 0.3841, 0.4011], ["As", 0.3712, 0.1329, 0.4036], ["As", 0.1233, 0.8786, 0.4011], ["As", 0.3836, 0.6225, 0.406], ["As", 0.6249, 0.3808, 0.4087], ["As", 0.8652, 0.1325, 0.4051], ["As", 0.6333, 0.8776, 0.4076], ["As", 0.8802, 0.6243, 0.4121], ["In", 0.9972, 0.2515, 0.3593], ["In", 0.2551, 0.0036, 0.3588], ["In", 0.9942, 0.7454, 0.361], ["In", 0.2563, 0.5033, 0.3595], ["In", 0.5019, 0.2558, 0.361], ["In", 0.75, 0.9993, 0.3598], ["In", 0.5044, 0.7542, 0.3616], ["In", 0.755, 0.502, 0.363], ["As", 0.125, 0.125, 0.3149], ["As", 0.375, 0.375, 0.3149], ["As", 0.125, 0.625, 0.3149], ["As", 0.375, 0.875, 0.3149], ["As", 0.625, 0.125, 0.3149], ["As", 0.875, 0.375, 0.3149], ["As", 0.625, 0.625, 0.3149], ["As", 0.875, 0.875, 0.3149], ["In", 0.0, 0.0, 0.2699], ["In", 0.25, 0.25, 0.2699], ["In", 0.0, 0.5, 0.2699], ["In", 0.25, 0.75, 0.2699], ["In", 0.5, 0.0, 0.2699], ["In", 0.75, 0.25, 0.2699], ["In", 0.5, 0.5, 0.2699], ["In", 0.75, 0.75, 0.2699], ["As", 0.125, 0.375, 0.2249], ["As", 0.375, 0.125, 0.2249], ["As", 0.125, 0.875, 0.2249], ["As", 0.375, 0.625, 0.2249], ["As", 0.625, 0.375, 0.2249], ["As", 0.875, 0.125, 0.2249], ["As", 0.625, 0.875, 0.2249], ["As", 0.875, 0.625, 0.2249], ["In", 0.0, 0.25, 0.1799], ["In", 0.25, 0.0, 0.1799], ["In", 0.0, 0.75, 0.1799], ["In", 0.25, 0.5, 0.1799], ["In", 0.5, 0.25, 0.1799], ["In", 0.75, 0.0, 0.1799], ["In", 0.5, 0.75, 0.1799], ["In", 0.75, 0.5, 0.1799], ["As", 0.125, 0.125, 0.135], ["As", 0.375, 0.375, 0.135], ["As", 0.125, 0.625, 0.135], ["As", 0.375, 0.875, 0.135], ["As", 0.625, 0.125, 0.135], ["As", 0.875, 0.375, 0.135], ["As", 0.625, 0.625, 0.135], ["As", 0.875, 0.875, 0.135], ["In", 0.001, 0.9979, 0.0892], ["In", 0.2487, 0.2518, 0.0895], ["In", 0.0016, 0.4984, 0.0863], ["In", 0.2476, 0.7462, 0.09], ["In", 0.5109, 0.9919, 0.0918], ["In", 0.7505, 0.2505, 0.09], ["In", 0.4986, 0.4986, 0.0885], ["In", 0.7575, 0.7443, 0.0891], ["As", 0.123, 0.3616, 0.0395], ["As", 0.3892, 0.1247, 0.0511], ["As", 0.1175, 0.863, 0.0443], ["As", 0.3534, 0.6068, 0.0439], ["As", 0.6352, 0.3821, 0.0438], ["As", 0.8704, 0.1216, 0.0442], ["As", 0.6214, 0.8625, 0.0427], ["As", 0.8846, 0.6338, 0.0409], ["In", 0.9834, 0.2426, 0.9935], ["In", 0.2759, 0.9787, 0.0152], ["In", 0.0184, 0.7434, 0.9859], ["In", 0.2257, 0.4972, 0.9901], ["In", 0.51, 0.246, 0.0062], ["In", 0.7627, 0.9762, 0.0021], ["In", 0.4791, 0.7372, 0.0047], ["In", 0.7418, 0.521, 0.9962], ["Ta", 0.1283, 0.32, 0.8837], ["O", 0.6395, 0.6719, 0.6732], ["O", 0.4376, 0.783, 0.7968], ["O", 0.4901, 0.9863, 0.7075], ["Ta", 0.6855, 0.522, 0.6818], ["O", 0.0603, 0.4074, 0.4978], ["O", 0.61, 0.1399, 0.4778], ["O", 0.3702, 0.8983, 0.4591], ["Ta", 0.8602, 0.109, 0.7479], ["O", 0.639, 0.9145, 0.6544], ["O", 0.6362, 0.4488, 0.845], ["O", 0.0566, 0.9271, 0.924], ["O", 0.0671, 0.808, 0.5476], ["O", 0.8765, 0.4866, 0.8102], ["O", 0.3894, 0.1738, 0.9169], ["Ta", 0.3417, 0.2192, 0.8122], ["Ta", 0.3671, 0.0941, 0.7097], ["Ta", 0.831, 0.7017, 0.9104], ["Ta", 0.1033, 0.6062, 0.639], ["Ta", 0.8534, 0.9451, 0.5329], ["O", 0.0923, 0.0129, 0.577], ["Ta", 0.904, 0.9592, 0.9245], ["Ta", 0.788, 0.3892, 0.7815], ["O", 0.5015, 0.9947, 0.7893], ["O", 0.0643, 0.5583, 0.9671], ["O", 0.3668, 0.8661, 0.9815], ["Ta", 0.3815, 0.3534, 0.5302], ["O", 0.8841, 0.3865, 0.9804], ["Ta", 0.0493, 0.8811, 0.6028], ["O", 0.2584, 0.7912, 0.5038], ["O", 0.2668, 0.3549, 0.907], ["Ta", 0.9605, 0.4601, 0.9397], ["O", 0.0294, 0.1965, 0.6493], ["O", 0.5428, 0.0495, 0.8893], ["O", 0.4399, 0.7729, 0.7142], ["O", 0.6292, 0.3629, 0.7703], ["O", 0.7755, 0.3065, 0.8326], ["O", 0.5152, 0.2071, 0.8122], ["O", 0.0272, 0.725, 0.6192], ["Ta", 0.3858, 0.0391, 0.8907], ["O", 0.2383, 0.0297, 0.5219], ["O", 0.9938, 0.7059, 0.9221], ["O", 0.5414, 0.6727, 0.8709], ["Ta", 0.5207, 0.3939, 0.8133], ["O", 0.598, 0.1522, 0.9658], ["Ta", 0.3191, 0.8095, 0.9283], ["O", 0.2638, 0.9753, 0.9236], ["O", 0.0615, 0.5705, 0.5433], ["O", 0.8076, 0.1448, 0.6946], ["O", 0.422, 0.4151, 0.6762], ["O", 0.0788, 0.4752, 0.8939], ["O", 0.481, 0.0003, 0.5091], ["O", 0.2082, 0.8533, 0.6145], ["O", 0.1149, 0.2388, 0.5487], ["O", 0.4483, 0.8493, 0.6402], ["Ta", 0.1415, 0.6356, 0.9093], ["Ta", 0.3297, 0.7622, 0.6079], ["Ta", 0.5339, 0.6796, 0.8171], ["O", 0.1869, 0.1016, 0.9849], ["O", 0.6987, 0.1282, 0.7664], ["O", 0.9926, 0.2737, 0.8576], ["O", 0.9386, 0.3649, 0.5667], ["O", 0.6836, 0.7115, 0.9244], ["Ta", 0.7224, 0.2234, 0.66], ["O", 0.2452, 0.4111, 0.5496], ["Ta", 0.9056, 0.6075, 0.7186], ["O", 0.2511, 0.5529, 0.9338], ["O", 0.6302, 0.8407, 0.7348], ["O", 0.7097, 0.1105, 0.8545], ["Ta", 0.4176, 0.3382, 0.9151], ["O", 0.7206, 0.0159, 0.5335], ["O", 0.8629, 0.4302, 0.8958], ["O", 0.4125, 0.3429, 0.8488], ["O", 0.4795, 0.542, 0.803], ["O", 0.3348, 0.0861, 0.8413], ["Ta", 0.126, 0.0648, 0.9374], ["O", 0.4186, 0.3655, 0.7672], ["O", 0.5853, 0.6037, 0.9815], ["Ta", 0.582, 0.1184, 0.5348], ["O", 0.4138, 0.8824, 0.8914], ["Ta", 0.8717, 0.1809, 0.8521], ["O", 0.6174, 0.4846, 0.6325], ["O", 0.2415, 0.6608, 0.6468], ["O", 0.8625, 0.2848, 0.7557], ["O", 0.9211, 0.1247, 0.5497], ["O", 0.7893, 0.5025, 0.7374], ["O", 0.979, 0.0964, 0.9558], ["O", 0.6976, 0.9316, 0.8068], ["Ta", 0.72, 0.3797, 0.8876], ["O", 0.4334, 0.6319, 0.6179], ["O", 0.8487, 0.5828, 0.9505], ["O", 0.2224, 0.1152, 0.6908], ["O", 0.8188, 0.8272, 0.5018], ["O", 0.6284, 0.6405, 0.4783], ["O", 0.4662, 0.4864, 0.909], ["O", 0.8306, 0.5544, 0.6692], ["O", 0.3134, 0.9639, 0.7428], ["Ta", 0.0739, 0.089, 0.678], ["Ta", 0.5065, 0.3653, 0.7207], ["O", 0.0612, 0.6462, 0.8504], ["O", 0.6811, 0.221, 0.5553], ["O", 0.251, 0.7256, 0.8858], ["O", 0.9872, 0.6067, 0.7659], ["O", 0.3154, 0.2899, 0.4876], ["Ta", 0.6535, 0.1352, 0.9156], ["O", 0.8456, 0.8501, 0.8922], ["O", 0.1364, 0.6498, 0.4727], ["O", 0.1805, 0.7506, 0.9534], ["O", 0.8991, 0.1192, 0.8031], ["O", 0.8971, 0.8999, 0.5834], ["O", 0.6607, 0.3469, 0.6885], ["O", 0.0338, 0.9546, 0.6526], ["O", 0.3934, 0.0807, 0.6522], ["O", 0.4716, 0.216, 0.711], ["O", 0.8816, 0.8703, 0.9733], ["O", 0.1048, 0.1383, 0.4726], ["Ta", 0.5575, 0.6073, 0.9249], ["O", 0.8354, 0.9573, 0.7479], ["O", 0.7986, 0.2579, 0.6161], ["O", 0.57, 0.5134, 0.7199], ["O", 0.1515, 0.1672, 0.8983], ["O", 0.2562, 0.6717, 0.5684], ["O", 0.4618, 0.458, 0.5049], ["Ta", 0.4641, 0.4873, 0.628], ["O", 0.5831, 0.2845, 0.9018], ["Ta", 0.622, 0.0784, 0.8083], ["O", 0.7817, 0.2358, 0.9057], ["O", 0.8213, 0.2885, 0.5021], ["O", 0.6682, 0.704, 0.7948], ["O", 0.0392, 0.5915, 0.6891], ["O", 0.0475, 0.3205, 0.9389], ["Ta", 0.517, 0.0038, 0.6346], ["O", 0.6694, 0.4829, 0.9248], ["Ta", 0.4408, 0.8891, 0.7529], ["O", 0.9186, 0.0618, 0.8817], ["Ta", 0.3441, 0.9223, 0.5159], ["Ta", 0.9398, 0.6324, 0.8196], ["O", 0.8354, 0.7373, 0.7259], ["O", 0.4175, 0.3462, 0.9694], ["O", 0.2124, 0.2842, 0.8335], ["Ta", 0.7621, 0.8324, 0.7719], ["O", 0.4347, 0.7036, 0.9417], ["O", 0.8786, 0.7699, 0.8032], ["O", 0.7571, 0.0288, 0.9398], ["O", 0.383, 0.8483, 0.5637], ["Ta", 0.0903, 0.1014, 0.5308], ["O", 0.98, 0.9898, 0.5014], ["O", 0.3179, 0.1698, 0.7623], ["O", 0.1025, 0.4796, 0.609], ["Ta", 0.8395, 0.2527, 0.5551], ["O", 0.6108, 0.1324, 0.6469], ["O", 0.5346, 0.0303, 0.5821], ["O", 0.4341, 0.4005, 0.5872], ["O", 0.004, 0.1019, 0.7279], ["Ta", 0.0873, 0.4119, 0.552], ["Ta", 0.5698, 0.8036, 0.6841], ["O", 0.8288, 0.6325, 0.8632], ["O", 0.466, 0.2206, 0.5402], ["Ta", 0.1463, 0.6921, 0.5296]]}, "definitions": "The barrier for holes is the channel's valence edge less the insulator's, and that for electrons is the insulator's conduction edge less the channel's. By our own rule, the glass's valence edge passes over one filled level for every 20 anions, which in oxides usually puts it 0.2 to 0.7 eV under the highest, and with nitrogen can put it further. Its conduction edge passes over up to as many empty levels that are spread over fewer than ten atoms.", "run_times": ["r²SCAN and HSE06 on the channel's crystal in our DFT code (8 atoms): 52 s on 16 vCPUs (AMD EPYC).", "melt, quench and vibrations of the glass with PET-MAD, 6 runs (98 atoms): 900 to 1,981 s each on 4 vCPUs (AMD EPYC, Intel Xeon).", "r²SCAN relaxation of the glass in our DFT code, 6 runs (98 atoms): 135 to 507 s each on 16 vCPUs (AMD EPYC, Intel Xeon).", "levels of the glass in our DFT code, once with HSE06 and twice with dielectric-dependent PBE0, 6 runs (98 atoms): 205 to 414 s each on 16 vCPUs (AMD EPYC).", "melt and quench of the insulator on the channel with PET-MAD, 10 runs (247 atoms): 694 to 2,693 s each on 16 vCPUs (AMD EPYC, Intel Xeon).", "r²SCAN relaxation of the stack in our DFT code, 10 runs (247 atoms): 261 to 708 s each on 16 vCPUs (AMD EPYC, Intel Xeon)."]}